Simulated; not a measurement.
{"formula": "Ni5Al3", "space_group": "Cmmm", "property": "Raman spectrum", "method": {"name": "harmonic modes at Γ, from force constants by perturbation theory in r²SCAN", "program": "The DFT code, with our own scripts for the modes and their symmetries", "known_error": "In our tests on 8 metals, half of 23 measured Raman lines were met within 2.1%, but three were 13 to 15% off."}, "notes": ["The lines' areas aren't calculated.", "The k-points can move a metal's low modes far: in our tests a denser mesh raised one by half in one metal, and made a large imaginary one real in another."], "caution": "Some of these results are doubtful; see the notes after them.", "structure": {"cell": {"a": 6.584, "b": 7.398, "c": 3.725}, "sites": [["Ni", "2a", 0, 0, 0], ["Ni", "4e", 0.25, 0.25, 0], ["Ni", "4h", 0.2762, 0, 0.5], ["Al", "2b", 0.5, 0, 0], ["Al", "4j", 0, 0.2209, 0.5]], "relaxed_in": "r²SCAN", "starting_structure": "a calculated one from the Materials Project"}, "values": {"lines_allowed_by_symmetry": 6, "strongest_line_cm-1": null, "strongest_line_percent_of_area": null, "strongest_line_efficiency_1e-9_per_cm_per_sr": null, "total_efficiency_1e-9_per_cm_per_sr": null, "lines": [{"frequency_cm-1": 158, "symmetry": "B1g", "kinetic_energy_and_motion": "Ni 81%, Al 19%"}, {"frequency_cm-1": 168, "symmetry": "Ag", "kinetic_energy_and_motion": "Ni 82%, Al 18%"}, {"frequency_cm-1": 207, "symmetry": "B2g", "kinetic_energy_and_motion": "Ni 100%"}, {"frequency_cm-1": 326, "symmetry": "B3g", "kinetic_energy_and_motion": "Al 100%"}, {"frequency_cm-1": 332, "symmetry": "B1g", "kinetic_energy_and_motion": "Al 81%, Ni 19%"}, {"frequency_cm-1": 335, "symmetry": "Ag", "kinetic_energy_and_motion": "Al 82%, Ni 18%"}], "optical_modes_by_where_symmetry_allows_them": {"Raman": "2Ag + 2B1g + B2g + B3g", "infrared": "4B1u + 5B2u + 5B3u", "neither Raman nor infrared": "Au"}}, "ground_state": {"method": "r²SCAN", "program": "dft", "energy_above_hull_meV_per_atom": 0, "magnetic_order": "none"}, "notes_on_the_results": {"notes": ["In r²SCAN the crystal has no gap, so any laser would be in resonance.", "A separate calculation of its harmonic spectrum, by frozen waves, found no imaginary mode at its own wavevectors."]}, "run_times": {"this_property": ["r²SCAN DFPT Γ-point phonons with their ground state (8 atoms, 1,000 k-points): 11 min on 16 vCPUs (AMD EPYC)."]}}